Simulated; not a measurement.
{"formula": "NaTlPuCl6", "space_group": "P-31c", "property": "magnetic ground state among collinear orders", "method": {"name": "r²SCAN+U (U = 1 eV on Pu)", "program": "dft", "known_error": "Our tests don't give its error for the magnetic order of a compound of Np or Pu, and it can choose the wrong order, or give one to a crystal that really has none."}, "notes": ["The moments are spins alone, and a site's is that within a sphere whose radius is about 0.4 of its atom's shortest bond.", "The values with spin–orbit coupling rest on a further run, with no atom moved and the spins started along c. All the others leave it out. A small change in an actinide's spin doesn't show that the coupling matters little.", "The moments on plutonium are the spins alone, without the orbital moment, which opposes the spin and is usually as large or larger. The real moments on plutonium, and their order, may be quite different, or they may vanish."], "caution": "Some of these results are doubtful; see the notes after them.", "structure": {"cell": {"a": 7.113, "c": 13.34}, "sites": [["Na", "2c", "1/3", "2/3", 0.25], ["Tl", "2b", 0, 0, 0], ["Pu", "2d", "2/3", "1/3", 0.25], ["Cl", "12i", 0.0199, 0.3756, 0.6391]], "relaxed_in": "r²SCAN+U (U = 1 eV on Pu)", "starting_structure": "a calculated one from the Alexandria database"}, "values": {"magnetic_order": "ferromagnetic", "kind_of_order_is_decided_in_this_method": false, "net_moment_μB_per_formula_unit": 4.0, "magnetisation_T": 0.16, "site_moments_μB": {"Pu": 3.87}, "with_spin_orbit": {"sizes_of_spin_moments_μB": {"Pu": 3.69}, "net_spin_moment_μB_per_formula_unit": 3.86}, "without_it_on_the_same_k_points": {"sizes_of_spin_moments_μB": {"Pu": 3.88}, "net_spin_moment_μB_per_formula_unit": 4.0}, "list_of_orders": [{"order": "parallel spins", "energy_meV_per_magnetic_atom": 0}, {"order": "spins opposed in none of the Pu–Pu pairs at 7.07 Å and half at 7.82 Å", "energy_meV_per_magnetic_atom": 0.0}, {"order": "spins opposed in none of the Pu–Pu pairs at 7.07 Å and all at 7.82 Å", "energy_meV_per_magnetic_atom": 0.0}, {"order": "spins opposed in all of the Pu–Pu pairs at 7.07 Å and all at 7.82 Å", "energy_meV_per_magnetic_atom": 0.1}]}, "ground_state": {"method": "r²SCAN+U", "program": "dft", "energy_above_hull_meV_per_atom": 8}, "notes_on_the_results": {"notes": ["By their coarse meshes of k-points, the list's energies can be several meV off.", "The magnetic order is undecided, since the lowest states are too close to rank with confidence. One of them has opposed spins and no net moment, and the values are for another. The spins lie 7.1 Å or more apart and hardly couple, so they would be paramagnetic at all but the lowest temperatures.", "This is the lowest state found from nine collinear starts. The list's distances and energies, per Pu, are from rougher runs with fewer k-points, on the structure relaxed from parallel spins. The list leaves out further states, from +0.1 up.", "An order of the f orbitals strains the crystal by up to 1.3% and shifts atoms by up to 0.05 Å, which is averaged out in the structure that is given.", "The electrons with a U may settle in several states, and this is the lowest that a search found in this cell. The orbitals with a U have less symmetry than the starting structure, and the atoms were free to follow. An order of f orbitals can distort a crystal far more here than it really does. A run that starts from free atoms' orbitals, with high parallel spins, ends instead in another insulating state. That lies 26 meV per atom above the lowest state that a search of the orbitals finds, with both on a starting guess that a learned potential had relaxed and DFT hadn't."]}}